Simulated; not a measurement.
{"formula": "Cs2US2F2", "space_group": "C2/m", "property": "band gap", "method": {"name": "HSE06, without phonons or spin–orbit coupling", "program": "dft", "known_error": "We have no test on such magnets, and in our tests on four magnetic dioxides of actinides HSE06 missed the measured gap by 0.3 eV on average."}, "notes": ["Whether the gap is direct is judged in the zone of the magnetic cell, which is 4 times as large as the crystal's primitive cell and folds its bands.", "Spin–orbit coupling, which is left out, splits a partly filled f shell, and may change this gap markedly.", "The remaining notes are on the crystal's structure and ground state.", "A partly filled 5f shell has several states in r²SCAN, and a calculation can end in one that is up to 0.1 eV per atom above the lowest, with another gap and another ranking of the magnetic orders.", "The ground state's moments on uranium are the spins alone, without the orbital moments that spin–orbit coupling brings. The real moments on uranium, and their order, may be quite different, or they may vanish.", "r²SCAN puts the filled 5f levels of uranium too high and the empty ones too low, so the real gap may be much wider than r²SCAN's.", "r²SCAN+rVV10 can choose the wrong magnetic order, or give one to a crystal that really has none."], "caution": "The crystal's structure or ground state is in some doubt; see the notes after the results.", "values": {"band_gap_eV": 3.1, "gap_type": "indirect, but nearly direct", "least_direct_gap_eV": 3.13, "band_gap_with_spin_orbit_eV": null}, "structure": {"cell": {"a": 13.763, "b": 4.08, "c": 7.931, "beta": 119.02}, "sites": [["Cs", "4i", 0.1699, 0, 0.6832], ["U", "2a", 0, 0, 0], ["S", "4i", 0.4559, 0, 0.7432], ["F", "4i", 0.1723, 0, 0.0649]], "relaxed_in": "r²SCAN+rVV10", "starting_structure": "a guess, made by putting other elements into another crystal's structure, and relaxing or resizing it with learned potentials"}, "ground_state": {"method": "r²SCAN+rVV10", "program": "dft", "energy_above_hull_meV_per_atom": 0, "band_gap_eV": 1.18, "band_gap_with_spin_orbit_eV": 0.99, "magnetic_order": "antiferromagnetic", "kind_of_order_is_decided_in_this_method": false}, "notes_on_the_results": {"notes": ["HSE06 with spin–orbit coupling isn't set up here for magnets. The change that the coupling makes in r²SCAN+rVV10 would leave a gap of 2.91 eV, but what it does to this partly filled shell there needn't hold in HSE06.", "The remaining notes are on the crystal's structure and ground state.", "In its magnetic order, a distortion strains the crystal by up to 0.3%, which is averaged out in the structure that is given."]}, "run_times": {"this_property": ["HSE06 single point with band energies, with its SCF unconverged, 2 runs (28 atoms, 12 k-points, bands at 7 k-points, spin-polarised): 85 s to 3.0 min each on 32 vCPUs (AMD EPYC).", "PBEsol+U single point, 2 runs (28 atoms, 4 k-points, spin-polarised): 32 s to 7.5 min each on 4 vCPUs (AMD EPYC).", "PBEsol+U search for the lowest filling of the orbitals (28 atoms, 4 k-points, spin-polarised, light settings): 7.4 min on 4 vCPUs (AMD EPYC).", "HSE06 single point with band energies (28 atoms, 12 k-points, bands at 7 k-points, spin-polarised): 26 min on 32 vCPUs (AMD EPYC).", "Together these used 17 vCPU-hours."]}}